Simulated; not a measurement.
{"material": "amorphous SiO₂/largely crystalline HfO₂ with an oxide layer of 75% Ca and 25% Ra", "family": "dipole layers between amorphous silica and largely crystalline hafnia", "design": {"dopant": "Ca", "codopant": "Ra", "share": 25}, "added_cations_1e14_per_cm2": {"Ca": 5.44, "Ra": 1.81}, "method": "Learned potentials made this structure. NEP89 quenched the two films, and PET-MAD relaxed them, and then, with every mass set to 25 u, melted the middle of the stack at 5000 K, held it at 3200 K for 4.5 ps, cooled it to 1400 K in 9 ps and then to 100 K, and relaxed it. r²SCAN at 500 eV (PAW, Γ point, dipole correction) then relaxed it for up to 12 steps, towards 0.12 eV/Å. Atoms tagged 0 stayed where the potentials put them, and those tagged 2 moved as one body. The undoped stacks' and crystalline oxides' values were calculated beforehand in the DFT code, with the same PAW files. A threshold shift is the vacuum step of a blank, which is the same stack with a layer of HfO₂, less this stack's.", "check_against_measurements": "This method missed its check: for six elements, differences between mean shifts were 0.32 V off, where 0.25 was allowed and predicting no change gives 0.44. That supports a large change's direction, and not its size. The other quantities are unchecked. No measured shift was compared for Ca. No measured shift was compared for Ra.", "limits": "There is no silicon channel, gate metal or fixed charge, and the layer was put at the interface by hand. The potentials have no explicit long-range electrostatics. PET-MAD's energies favour large dipoles more than r²SCAN's do, so it probably exaggerates differences between layers. The slab's free faces can set its gap. The melt's height is fixed by an assumed volume for each oxide, which the added thickness mostly repeats.", "note": "This is one small glass. Its step scatters from glass to glass by 0.6 to 1.2 V, depending on the layer, so only the mean of many is a prediction. A state's shares are as the DFT code divides it among the atoms, and another division would give other shares.", "zero_of_the_shifts": "The blank only adds HfO₂ to HfO₂, which should shift nothing, yet its vacuum step lies 0.26 ± 0.05 V from that of the stack with no layer, for an unknown cause. So the zero of these shifts is unsure by about that much, and those from the blank were mostly more negative than the measured ones.", "threshold_shift_of_all_cells_V": {"mean": -1.107, "standard_error": 0.083, "cells": 127, "mean_from_the_stack_with_no_layer": -0.846}, "r2SCAN": {"vacuum_step_hafnia_less_silica_eV": -1.26, "slab_gap_eV": 3.886, "highest_filled_state_shares": {"O": 0.95, "Si": 0.0, "Hf": 0.05, "Ca": 0.01, "Ra": 0.0}, "lowest_empty_state_shares": {"O": 0.39, "Si": 0.0, "Hf": 0.61, "Ca": 0.0, "Ra": 0.0}, "threshold_shift_V": -0.289, "largest_force_left_eV_per_angstrom": 0.118, "dopants": {"Ca": {"effective_coordination_number": 5.07, "oxygen_bond_angstrom": 2.318, "share_of_its_oxygens_on_Si": 0.56, "share_of_its_oxygens_on_Hf": 0.74}, "Ra": {"effective_coordination_number": 6.06, "oxygen_bond_angstrom": 2.821, "share_of_its_oxygens_on_Si": 0.55, "share_of_its_oxygens_on_Hf": 0.55}}, "Si_O_Si_bridges": 39, "oxygens_on_one_Si": 18, "O_O_bonds": 0}, "structure_from_the_learned_potentials": {"cell_angstrom": [10.5, 10.5, 29.0], "elements": "O O Si O O O O O O O Si O O O Si Si O O Si Si O O Si Si O O Si O Si Si O Si Si Si Si Si O Si Si O Si O Si O O O O O Si O O O O O O Si O O O O O O O Si O O Si O O O O O Hf O O Hf O O O O O Hf Hf Hf O Hf O O O O Hf O O O Hf O O Hf Hf O O O O O O O Hf O O O Hf Hf Hf O O O O O O O O Hf O O O Hf Hf Hf O Hf O Hf O O Hf O O O O Hf Hf Hf O O O O Ca O O O O Ca Ca Ca Ra Ca Ra Ca O O", "tags": "0101110100101101000010010111110001110000000001010000111101111101111110002112122122111122222122111122112112122111211221212211211212222112112212211111111111111111", "positions_angstrom": [[8.918, 8.432, 8.42], [3.766, 0.105, 12.643], [9.775, 1.052, 7.186], [7.837, 10.127, 10.115], [9.764, 8.675, 11.062], [5.62, 0.688, 11.088], [4.837, 8.443, 8.018], [9.459, 0.496, 12.599], [6.283, 1.078, 8.634], [0.777, 1.049, 6.599], [6.642, 7.718, 11.991], [5.702, 6.305, 5.59], [0.917, 0.057, 10.938], [4.835, 6.526, 9.997], [7.134, 6.383, 6.462], [10.45, 9.835, 12.032], [3.78, 4.45, 5.335], [2.109, 9.531, 5.474], [1.842, 8.138, 6.316], [5.511, 2.351, 7.988], [8.906, 9.539, 15.007], [2.535, 3.349, 7.289], [4.111, 5.93, 5.986], [7.851, 3.831, 10.383], [6.579, 3.515, 7.766], [6.296, 9.343, 15.331], [0.556, 1.34, 10.004], [4.067, 3.761, 14.17], [7.61, 8.554, 14.937], [8.568, 8.699, 9.978], [4.159, 5.885, 7.61], [8.142, 3.76, 7.488], [2.794, 3.078, 8.858], [0.65, 4.863, 14.251], [5.313, 5.4, 11.046], [10.265, 2.895, 16.908], [8.94, 2.442, 6.887], [2.239, 0.499, 6.172], [9.228, 8.556, 6.83], [8.087, 7.658, 6.06], [5.133, 6.892, 8.453], [8.111, 5.044, 6.463], [3.501, 2.99, 6.024], [4.367, 2.756, 9.057], [4.866, 2.257, 6.514], [10.47, 2.492, 10.991], [2.849, 6.98, 5.667], [8.693, 4.306, 11.654], [3.508, 9.333, 8.348], [3.264, 0.193, 7.454], [6.653, 6.576, 8.004], [2.259, 8.384, 7.885], [7.496, 7.646, 10.609], [0.626, 9.026, 13.277], [4.18, 4.528, 11.796], [4.469, 9.991, 11.36], [0.204, 7.961, 6.372], [2.237, 4.295, 9.706], [7.685, 2.196, 10.653], [6.151, 6.177, 12.214], [5.367, 8.691, 11.807], [10.129, 3.596, 13.993], [8.663, 4.085, 8.999], [6.887, 0.878, 10.102], [3.685, 9.694, 9.945], [6.343, 4.382, 10.348], [3.432, 4.949, 13.25], [1.939, 1.747, 9.295], [10.283, 6.202, 13.946], [9.102, 10.183, 6.577], [2.8, 1.732, 5.242], [9.939, 0.973, 8.806], [10.268, 7.993, 23.332], [4.961, 10.387, 20.081], [6.842, 0.183, 18.087], [6.767, 2.745, 23.334], [1.473, 5.123, 19.852], [1.52, 4.038, 23.706], [3.268, 1.27, 21.944], [2.943, 7.346, 18.414], [10.266, 9.245, 21.748], [3.268, 2.744, 23.332], [4.876, 1.164, 18.061], [10.114, 8.852, 19.566], [3.75, 6.424, 13.666], [9.071, 2.462, 12.688], [8.518, 1.6, 23.758], [3.268, 6.521, 21.946], [6.769, 6.52, 21.946], [8.516, 9.288, 23.706], [8.518, 5.408, 22.233], [1.546, 9.747, 19.852], [10.269, 6.522, 21.942], [1.517, 1.598, 23.756], [10.312, 8.001, 14.801], [3.22, 4.843, 17.879], [3.594, 10.044, 17.83], [10.415, 3.74, 19.739], [3.268, 7.994, 23.333], [5.017, 1.598, 23.758], [0.134, 7.188, 18.599], [8.75, 2.296, 16.598], [10.267, 1.271, 21.946], [5.271, 2.665, 19.397], [7.263, 2.353, 13.555], [5.018, 6.848, 23.758], [4.805, 6.221, 18.164], [6.767, 9.244, 21.75], [10.267, 3.995, 21.752], [5.06, 6.622, 16.313], [6.75, 9.262, 19.655], [8.656, 1.066, 18.441], [6.769, 7.993, 23.333], [10.283, 4.454, 17.599], [1.011, 2.292, 16.134], [5.014, 4.039, 23.707], [8.514, 4.04, 23.708], [5.233, 1.807, 16.258], [6.768, 1.271, 21.946], [4.933, 5.142, 20.1], [8.52, 6.848, 23.758], [5.018, 0.158, 22.233], [8.291, 2.652, 19.58], [1.54, 2.638, 20.214], [3.267, 3.994, 21.748], [3.174, 3.626, 19.627], [6.777, 4.012, 19.674], [1.516, 0.158, 22.231], [6.621, 5.123, 18.002], [5.017, 5.408, 22.234], [5.017, 9.288, 23.706], [8.516, 0.159, 22.233], [6.767, 3.993, 21.75], [3.127, 2.186, 18.15], [3.429, 8.995, 19.522], [1.516, 9.289, 23.704], [8.227, 8.01, 19.342], [8.603, 5.122, 20.103], [3.268, 9.243, 21.749], [10.268, 2.744, 23.334], [1.501, 6.154, 17.566], [1.517, 5.408, 22.234], [1.516, 6.848, 23.758], [8.543, 10.42, 20.158], [7.47, 8.033, 13.341], [10.445, 2.138, 18.4], [3.069, 3.276, 16.134], [1.791, 4.69, 13.024], [1.472, 5.014, 15.647], [9.967, 10.061, 18.012], [8.284, 7.244, 15.7], [8.602, 6.283, 18.04], [1.525, 0.631, 17.876], [4.961, 2.112, 12.856], [6.687, 5.059, 14.898], [7.206, 0.974, 15.411], [3.793, 8.585, 14.99], [0.594, 4.656, 10.956], [5.315, 7.918, 19.236], [1.182, 7.679, 16.139]]}, "structure_after_r2SCAN": {"cell_angstrom": [10.5, 10.5, 29.0], "elements": "O O Si O O O O O O O Si O O O Si Si O O Si Si O O Si Si O O Si O Si Si O Si Si Si Si Si O Si Si O Si O Si O O O O O Si O O O O O O Si O O O O O O O Si O O Si O O O O O Hf O O Hf O O O O O Hf Hf Hf O Hf O O O O Hf O O O Hf O O Hf Hf O O O O O O O Hf O O O Hf Hf Hf O O O O O O O O Hf O O O Hf Hf Hf O Hf O Hf O O Hf O O O O Hf Hf Hf O O O O Ca O O O O Ca Ca Ca Ra Ca Ra Ca O O", "tags": "0101110100101101000010010111110001110000000001010000111101111101111110002112122122111122222122111122112112122111211221212211211212222112112212211111111111111111", "positions_angstrom": [[8.918, 8.432, 8.42], [3.716, -0.04, 12.627], [9.775, 1.052, 7.186], [7.764, 10.074, 10.129], [9.728, 8.64, 11.022], [5.579, 0.665, 11.104], [4.837, 8.443, 8.018], [9.444, 0.42, 12.574], [6.283, 1.078, 8.634], [0.777, 1.049, 6.599], [6.609, 7.584, 11.89], [5.702, 6.305, 5.59], [0.906, 0.029, 10.899], [4.791, 6.509, 9.976], [7.134, 6.383, 6.462], [10.448, 9.782, 11.98], [3.78, 4.45, 5.335], [2.109, 9.531, 5.474], [1.842, 8.138, 6.316], [5.511, 2.351, 7.988], [8.85, 9.277, 14.864], [2.535, 3.349, 7.289], [4.111, 5.93, 5.986], [7.818, 3.809, 10.362], [6.579, 3.515, 7.766], [6.248, 8.966, 15.136], [0.56, 1.332, 9.991], [4.059, 3.782, 14.007], [7.596, 8.238, 14.768], [8.517, 8.661, 9.965], [4.159, 5.885, 7.61], [8.142, 3.76, 7.488], [2.794, 3.078, 8.858], [0.604, 4.668, 14.04], [5.226, 5.31, 10.971], [10.166, 2.583, 16.41], [8.94, 2.442, 6.887], [2.239, 0.499, 6.172], [9.228, 8.556, 6.83], [8.087, 7.658, 6.06], [5.133, 6.892, 8.453], [8.111, 5.044, 6.463], [3.501, 2.99, 6.024], [4.367, 2.756, 9.057], [4.866, 2.257, 6.514], [10.448, 2.475, 10.966], [2.849, 6.98, 5.667], [8.653, 4.259, 11.644], [3.508, 9.333, 8.348], [3.264, 0.193, 7.454], [6.653, 6.576, 8.004], [2.259, 8.384, 7.885], [7.466, 7.541, 10.508], [0.661, 8.957, 13.181], [4.121, 4.331, 11.594], [4.468, 9.927, 11.341], [0.204, 7.961, 6.372], [2.187, 4.303, 9.658], [7.68, 2.167, 10.607], [6.016, 6.088, 12.176], [5.392, 8.638, 11.759], [9.926, 3.514, 14.059], [8.663, 4.085, 8.999], [6.844, 0.853, 10.115], [3.668, 9.667, 9.936], [6.338, 4.391, 10.259], [3.285, 4.778, 12.977], [1.951, 1.741, 9.299], [10.418, 6.05, 13.549], [9.102, 10.183, 6.577], [2.8, 1.732, 5.242], [9.939, 0.973, 8.806], [10.196, 7.638, 22.88], [4.888, 10.087, 19.627], [6.774, -0.086, 17.621], [6.696, 2.39, 22.883], [1.395, 4.778, 19.366], [1.449, 3.683, 23.255], [3.196, 0.915, 21.493], [2.896, 7.012, 18.094], [10.194, 8.889, 21.297], [3.196, 2.388, 22.881], [4.797, 0.824, 17.521], [10.041, 8.55, 19.148], [3.261, 6.331, 13.133], [9.03, 2.371, 12.608], [8.446, 1.244, 23.307], [3.196, 6.166, 21.495], [6.697, 6.165, 21.495], [8.444, 8.933, 23.255], [8.446, 5.052, 21.782], [1.481, 9.472, 19.441], [10.197, 6.167, 21.491], [1.445, 1.242, 23.305], [10.294, 7.777, 14.55], [3.193, 4.514, 17.497], [3.511, 9.721, 17.377], [10.322, 3.376, 19.275], [3.196, 7.639, 22.882], [4.945, 1.242, 23.306], [0.053, 6.853, 18.296], [8.661, 1.935, 16.161], [10.195, 0.916, 21.494], [5.248, 2.321, 18.849], [7.218, 2.179, 13.388], [4.946, 6.492, 23.307], [4.754, 5.916, 17.744], [6.695, 8.888, 21.298], [10.195, 3.64, 21.3], [4.949, 6.324, 15.915], [6.677, 8.97, 19.195], [8.61, 0.742, 17.995], [6.697, 7.638, 22.882], [10.125, 4.112, 17.153], [0.939, 1.973, 15.67], [4.942, 3.683, 23.255], [8.442, 3.685, 23.257], [5.068, 1.415, 15.658], [6.696, 0.916, 21.495], [4.886, 4.779, 19.677], [8.448, 6.492, 23.307], [4.946, -0.198, 21.782], [8.261, 2.323, 19.153], [1.467, 2.309, 19.755], [3.196, 3.639, 21.297], [3.12, 3.275, 19.179], [6.713, 3.673, 19.226], [1.444, -0.197, 21.78], [6.562, 4.799, 17.567], [4.946, 5.053, 21.782], [4.945, 8.933, 23.255], [8.444, -0.196, 21.782], [6.695, 3.638, 21.299], [3.06, 1.848, 17.696], [3.363, 8.703, 19.088], [1.444, 8.933, 23.253], [8.147, 7.72, 18.892], [8.522, 4.787, 19.667], [3.196, 8.887, 21.298], [10.196, 2.389, 22.883], [1.457, 5.857, 17.29], [1.445, 5.053, 21.782], [1.444, 6.492, 23.307], [8.468, 10.108, 19.714], [7.564, 7.833, 13.152], [10.384, 1.811, 17.91], [2.943, 3.021, 15.762], [1.693, 4.213, 12.852], [1.441, 4.814, 15.412], [9.916, 9.739, 17.592], [8.319, 6.919, 15.451], [8.548, 5.966, 17.648], [1.448, 0.299, 17.396], [4.897, 1.869, 13.093], [6.688, 4.723, 14.691], [7.207, 0.57, 15.036], [3.651, 8.36, 14.631], [0.496, 4.706, 10.834], [5.259, 7.625, 18.797], [1.109, 7.453, 15.902]]}, "run_times": ["melt and quench of 2 cells with the learned potential PET-MAD, 64 runs (160 atoms): 3,443 to 6,582 s each on 4 vCPUs (AMD EPYC, Intel Xeon).", "r²SCAN relaxation, 127 runs (160 atoms): 231 to 2,718 s each on 16 vCPUs (AMD EPYC, Intel Xeon).", "HSE06 single point, 4 runs (160 atoms): 812 to 946 s each on 16 vCPUs (Intel Xeon)."]}